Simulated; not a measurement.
{"formula": "Cs2Th(BO3)2", "space_group": "R-3m", "property": "spin–orbit splittings at the band edges", "method": {"name": "r²SCAN with spin–orbit coupling", "program": "dft", "known_error": "In our tests on 11 semiconductors with no atom heavier than tellurium, r²SCAN's split-off energies were typically 5% under the measured ones (in Carrier and Wei, arXiv:cond-mat/0403409), while its gaps are usually too narrow, and its spin splittings have had only one test against measurement (Sakano et al., arXiv:1205.3005)."}, "notes": ["The bands, and so the gap, were made self-consistent with spin–orbit coupling, with no atom moved.", "The crystal has an inversion, which with time reversal keeps every level twofold, so no band's spins are split.", "The remaining notes are on the crystal's structure and ground state.", "The gap in r²SCAN is typically 20 to 30% too narrow, by our tests."], "structure": {"cell": {"a": 5.666, "c": 20.616}, "sites": [["Cs", "6c", 0, 0, 0.2111], ["Th", "3a", 0, 0, 0], ["B", "6c", 0, 0, 0.3983], ["O", "18h", 0.141, 0.859, 0.6014]], "relaxed_in": "r²SCAN", "starting_structure": "a calculated one, made by putting other elements into a structure from the Materials Project or the Crystallography Open Database and relaxing it with the learned potential PET-OMat"}, "values": {"r²SCAN_gap_without_the_coupling_eV": 4.8, "r²SCAN_gap_with_the_coupling_eV": 4.8, "valence_top_at": "Γ", "conduction_bottom_at": "Γ", "valence_spin_splitting_meV": 0, "valence_spin_splitting_coefficient_α_eV_Å": 0, "conduction_spin_splitting_meV": 0, "conduction_spin_splitting_coefficient_α_eV_Å": 0}, "ground_state": {"method": "r²SCAN", "program": "dft", "energy_above_hull_meV_per_atom": 25, "magnetic_order": "none"}, "notes_on_the_results": {"notes": ["Without the coupling, neither edge is a threefold level that lies clear of the other bands, so no split-off energy is given."]}, "run_times": {"this_property": ["r²SCAN+SOC single point with band energies (11 atoms, 4×4×4 k-mesh, with a search for the band edges over many further k-points): 5 s on 16 vCPUs (Intel Xeon)."]}}